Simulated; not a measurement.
{"formula": "RaPb2(CO3)2F2", "space_group": "R-3m", "property": "relaxed structure and formation energy", "method": {"name": "r²SCAN+rVV10", "program": "dft", "known_error": "On layered crystals in our tests, it missed measured formation enthalpies by 0.08 eV per atom and volumes by 1.9% on average."}, "notes": ["A learned potential took the relaxation's first steps, and DFT finished it. No distortion of lower symmetry was looked for, except any that an order of spins or orbitals brings, so the crystal may be unstable against one.", "The values with spin–orbit coupling rest on a further run, with no atom moved. All the others leave it out. In our tests on four compounds of Pb, formation energies lay 0.12 eV per atom below measured enthalpies on average without the coupling, and 0.03 below with it.", "The hull is built from a list of measured and predicted phases of these elements, in the same method. Most of those were relaxed by a learned potential and then loosely by DFT, which in a few left the potential's cell as it was.", "Without spin–orbit coupling, which lowers free atoms of Tl, Pb, Bi and Po, the cohesive energy is too high.", "The formation energy is relative to bcc Ra, fcc Pb, graphite, O₂ molecules and F₂ molecules.", "Our list of phases has no other structure of this formula, so none was compared.", "Nearly all the compounds of Ra from which the hull is built are copies of like elements' compounds, so a missing competing phase is likelier than usual.", "Radium has no stable isotope, so this crystal is radioactive.", "The gap in r²SCAN+rVV10 is typically 20 to 30% too narrow, by our tests.", "With spin–orbit coupling a gap in r²SCAN+rVV10 is usually too narrow, so it needn't be nearer the real one than the gap without."], "structure": {"cell": {"a": 5.18, "c": 23.477}, "sites": [["Ra", "3a", 0, 0, 0], ["Pb", "6c", 0, 0, 0.2139], ["C", "6c", 0, 0, 0.4326], ["O", "18h", 0.1434, 0.8566, 0.5667], ["F", "6c", 0, 0, 0.3089]], "relaxed_in": "r²SCAN+rVV10", "before_relaxation": {"source": "a guess, made by putting other elements into another crystal's structure, with its cell estimated from like compounds, by learned potentials and a fit to DFT's volumes", "space_group": "R-3m", "cell": {"a": 5.207, "c": 23.897}, "sites": [["Ra", "3a", 0, 0, 0], ["Pb", "6c", 0, 0, 0.2128], ["C", "6c", 0, 0, 0.4339], ["O", "18h", 0.1428, 0.8572, 0.5655], ["F", "6c", 0, 0, 0.3082]]}}, "values": {"formation_energy_eV_per_atom": -2.169, "energy_above_hull_meV_per_atom": 0, "cohesive_energy_eV_per_atom": 5.41, "band_gap_eV": 4.66, "gap_is_direct": false, "least_direct_gap_eV": 4.68, "density_g_per_cm3": 7.29, "volume_Å3_per_atom": 13.99, "magnetic_order": "none", "formation_energy_with_spin_orbit_eV_per_atom": -2.117, "band_gap_with_spin_orbit_eV": 4.26, "least_direct_gap_with_spin_orbit_eV": 4.29, "dimensions_of_bonding": 2, "is_polar": false, "nearest_neighbours_Å": {"C–O": 1.29, "Pb–F": 2.23, "Ra–O": 2.9}, "neighbours": {"Ra": "6 O at 2.90 Å and 6 F at 3.04 Å [RaO₆F₆ icosahedron]", "Pb": "1 F at 2.23 Å and 6 O at 2.64 Å", "C": "3 O at 1.29 Å", "O": "1 C at 1.29 Å, 2 Pb at 2.64 Å and 1 Ra at 2.90 Å", "F": "1 Pb at 2.23 Å and 3 Ra at 3.04 Å"}, "shortest_distances_of_other_pairs_Å": {"Pb–Pb": 3.72}, "lowest_mixture_of_other_formulas": [{"formula": "Pb2(CO3)F2", "space_group": "Pbcn", "share_of_atoms": 0.615, "formation_energy_eV_per_atom": -1.937, "structure_is_from": "the Materials Project"}, {"formula": "RaCO3", "space_group": "Pnma", "share_of_atoms": 0.385, "formation_energy_eV_per_atom": -2.428, "structure_is_by_analogy": true}], "energy_above_that_mixture_meV_per_atom": -43}, "notes_on_the_results": {"notes": ["Through its 6 O and 6 F, Ra shares faces with 6 Pb, edges with 6 Ra, and corners with 6 C. Through its 6 O and 1 F, Pb shares faces with 3 Ra, edges with 3 C, and corners with 6 Pb. Through its 3 O, C shares edges with 3 Pb, and corners with 3 Ra.", "The strongest bonds, judged by their lengths, form layers, and the shortest contact between those is C–C at 3.17 Å.", "The relaxed crystal is itself among the listed phases, one built by analogy with a form of BaPb₂C₂O₆F₂.", "No moments survive from a start with parallel spins.", "The band gap is indirect, from a point near k = (0.43, 0.15, 0.41) to the zone-boundary point k = (0, 0.5, 1). The least direct gap lies at the zone-boundary point k = (0, 0.5, 1). Here k is in the reciprocal axes of the conventional cell."]}, "run_times": {"relaxation_and_ground_state": ["The learned potential PET-MAD, first guess at the structure, which DFT may not use (13 atoms): 11 s on 4 vCPUs (AMD EPYC).", "r²SCAN+rVV10 single point, 2 runs (13 atoms): 15 s (32 k-points) and 54 s (49 k-points, spin-polarised) on 4 vCPUs (Intel Xeon).", "r²SCAN+rVV10 relaxation (13 atoms, 49 k-points, 11 steps): 3.1 min on 4 vCPUs (Intel Xeon).", "r²SCAN+rVV10 relaxation (13 atoms, 196 k-points, 2 steps): 6 s on 16 vCPUs (AMD EPYC).", "r²SCAN+rVV10 single point with band energies, 3 runs (13 atoms, 49 k-points): from 21 s (bands at 15 k-points) to 34 s (bands at 52 k-points) on 4 vCPUs (Intel Xeon), summing to 79 s.", "r²SCAN+rVV10+SOC single point with band energies, 2 runs (13 atoms, 32 k-points): 47 s (bands at 11 k-points) and 4.8 min (with a search for the band edges over many further k-points) on 16 vCPUs (Intel Xeon).", "Together these used 1.9 vCPU-hours."]}}